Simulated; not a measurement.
{"title": "The resistivity that dilute O adds to Ru2Si", "method": "Plane-wave PAW DFT in our DFT code, at 570 eV with a Fermi–Dirac smearing of 0.1 eV. In a small cell of 72 sites, r²SCAN relaxed each defect from one or more shaken starts with no symmetry, and the lowest end was searched for lower electronic and magnetic states in each functional but LAK, which is run without spin, and only where r²SCAN finds no moment. A moment that gains under 0.01 eV is dropped. That form, and up to two within 0.2 eV of it, were then relaxed with their symmetry held in a large cell of 192 sites at the crystal's own lattice, which chose between them. The resistivity is that of a lone defect in the infinite metal, to all orders in the large cell's self-consistent potential (on 3×3×3 k-points), and is averaged over its equivalent sites and orientations. One at.% is one defect for each 100 of the crystal's atoms. At the Ru site 4c (number 2), a separate search in that small cell began with the guest in holes beside the empty site, or in the place of an unlike neighbour that had moved onto it. A few of its lowest new ends were further starts, and were ranked in the large cell too. One is taken if it's lower by about 0.02 eV or more. PBEsol, RPBE and LAK take the same structure, scaled to their own volume of the crystal. It's the cold, dilute limit, with no phonons, clusters or Kondo effect, and with no spin–orbit coupling unless that is named.", "our tests": "In our r²SCAN tests on about ten symmetric defects in six good metals, a denser mesh or a smearing of 0.04 eV changed the resistivity by at most 2%, and a cell of half the size by at most 4% (or 5% for one very weak scatterer). On 28 impurities' places, about twice as many fresh starts of the same kinds found nothing lower by more than about 0.01 eV, but other kinds of start often did. The functionals' spread is no bound on the error. Every guest between the sites also had a separate search, which began with it in a host atom's place. That found a lower form for about one in twelve, all in compounds, and their records give that form or tell of it. About half of all the guests between the sites also had a wider search in VASP, which led to a form lower than ours for about 4% of them, so some of the rest probably have one too. Where H, B, C, N, O, F, P, S, Cl or Ar stands for a host atom, it was also searched from farther off that site. That found a lower form or pair at about one site in five, as their records say. Other guests had that search only in a few roomy hosts. About 600 of the searched sites also had a wider search in VASP, which led to a still lower form or pair at about 4% of them, so some of the rest probably have one too.", "lab check": "This method passed its lab check on elemental metals. The main method differed from the measured residual resistivities of 67 solutes and vacancies, in 12 elemental metals, by 30% on average, where our limit for passing is 35%. The 6 vacancies were off by a factor of 1.6 on average (5 too high), and the 12 solutes in cobalt by a factor of 1.6 on average (11 too low). The worst was a magnetic solute, too low by a factor of 4.9 in r²SCAN, but within a quarter in three other functionals. The main method differed from 6 less certain values, among them Ru's only two, by a factor of 2.3 on average. We found no measurement for Rh, Ir or a compound.", "host": {"formula": "Ru2Si", "structure": "space group Pnma", "space group": "Pnma (62)", "a, b and c in r²SCAN, Å": [5.267, 4.006, 7.392]}, "defects": [{"defect": "O between the sites", "the added resistivity in the dilute limit, in µΩ·cm per at.%, as a mean over directions": {"r²SCAN": 35.1, "PBEsol": 33.6, "RPBE": 34.4, "LAK": 37.1}, "the methods' range, as % of their mean": 10, "that resistivity along each axis, in r²SCAN": {"a": 48.9, "b": 18.6, "c": 37.6}, "that resistivity from the small cell, in r²SCAN": {"relaxed": 33.6}, "the relaxed defect, in r²SCAN": {"nearest atoms' distances from it, Å (and those of their sites in the perfect crystal)": ["1 Si at 1.68 (1.17)", "1 Ru at 2.07 (1.95)", "1 Ru at 2.09 (2.08)"], "largest move of a host atom, Å": 0.53, "swelling of the crystal at a fixed number of sites, Å³, from the stress": 9.3, "Bader charge, e": -1.34, "host atoms' median Bader charges, e": {"Si": 0.75}}, "search": {"starts": 8, "of which ended in this form": 2, "next lowest ends, in r²SCAN": [{"eV higher, in the small cell": 0.38, "nearest atoms": {"Si": 1, "Ru": 3}, "shortest distance, Å": 1.68}, {"eV higher, in the small cell": 0.5, "nearest atoms": {"Si": 1, "Ru": 3}, "shortest distance, Å": 1.7}, {"eV higher, in the small cell": 0.58, "nearest atoms": {"Si": 1, "Ru": 3}, "shortest distance, Å": 1.68}]}}, {"defect": "O on the Si site", "the added resistivity in the dilute limit, in µΩ·cm per at.%, as a mean over directions": {"r²SCAN": 29.7, "PBEsol": 28.2, "RPBE": 28.9, "LAK": 31.7}, "the methods' range, as % of their mean": 12, "that resistivity along each axis, in r²SCAN": {"a": 33.2, "b": 18.4, "c": 37.3}, "that resistivity from the small cell, in r²SCAN": {"relaxed": 28.6, "with the host's atoms left on their sites": 22.9}, "the relaxed defect, in r²SCAN": {"nearest atoms' distances from it, Å (and those of their sites in the perfect crystal)": ["2 Ru at 2.06 (2.15)", "1 Ru at 2.09 (2.18)", "1 Ru at 2.14 (2.17)"], "largest move of a host atom, Å": 0.1, "distance from the site's middle, Å": 0.61, "swelling of the crystal at a fixed number of sites, Å³, from the stress": -2.3, "Bader charge, e": -0.93, "host atoms' median Bader charges, e": {"Si": 0.75}}, "search": {"starts": 11, "of which ended in this form": 1, "next lowest ends, in r²SCAN": [{"eV higher, in the large cell": 0.04, "nearest atoms": {"Ru": 5}, "shortest distance, Å": 1.99}, {"eV higher, in the small cell": 0.2, "nearest atoms": {"Ru": 5}, "shortest distance, Å": 2.01}, {"eV higher, in the small cell": 0.39, "nearest atoms": {"Ru": 4}, "shortest distance, Å": 2.05}]}}, {"defect": "O bound to a vacancy on the Ru site 4c (number 1)", "the added resistivity in the dilute limit, in µΩ·cm per at.%, as a mean over directions": {"r²SCAN": 36.0, "PBEsol": 34.7, "RPBE": 35.7, "LAK": 38.5}, "the methods' range, as % of their mean": 10, "that resistivity along each axis, in r²SCAN": {"a": 45.2, "b": 23.8, "c": 39.0}, "that resistivity from the small cell, in r²SCAN": {"relaxed": 35.3, "with the host's atoms left on their sites": 33.8}, "the relaxed defect, in r²SCAN": {"nearest atoms' distances from it, Å (and those of their sites in the perfect crystal)": ["1 Si at 1.77 (1.69)", "1 Ru at 2.07 (2.13)"], "largest move of a host atom, Å": 0.1, "distance from the site's middle, Å": 1.05, "swelling of the crystal at a fixed number of sites, Å³, from the stress": 0.1, "Bader charge, e": -1.24, "host atoms' median Bader charges, e": {"Si": 0.75}}, "search": {"starts": 6, "of which ended in this form": 3, "next lowest ends, in r²SCAN": [{"eV higher, in the large cell": 0.07, "nearest atoms": {"Si": 1, "Ru": 1}, "shortest distance, Å": 1.7}, {"eV higher, in the small cell": 0.5, "nearest atoms": {"Si": 1}, "shortest distance, Å": 1.69}, {"eV higher, in the small cell": 1.23, "nearest atoms": {"Ru": 4, "Si": 1}, "shortest distance, Å": 2.09}]}}, {"defect": "O bound to a vacancy on the Ru site 4c (number 2)", "the added resistivity in the dilute limit, in µΩ·cm per at.%, as a mean over directions": {"r²SCAN": 56.7, "PBEsol": 55.6, "RPBE": 56.4, "LAK": 58.6}, "the methods' range, as % of their mean": 5, "that resistivity along each axis, in r²SCAN": {"a": 75.5, "b": 34.3, "c": 60.4}, "that resistivity from the small cell, in r²SCAN": {"relaxed": 57.0, "with the host's atoms left on their sites": 48.5}, "the relaxed defect, in r²SCAN": {"nearest atoms' distances from it, Å (and those of their sites in the perfect crystal)": ["1 Si at 1.71 (1.51)", "1 Ru at 2.07 (2.01)", "1 Ru at 2.10 (2.17)"], "largest move of a host atom, Å": 0.2, "distance from the site's middle, Å": 1.14, "swelling of the crystal at a fixed number of sites, Å³, from the stress": 0.6, "Bader charge, e": -1.27, "host atoms' median Bader charges, e": {"Si": 0.75}}, "search": {"starts": 9, "of which ended in this form": 1, "next lowest ends, in r²SCAN": [{"eV higher, in the large cell": 0.07, "nearest atoms": {"Si": 1}, "shortest distance, Å": 1.68}, {"eV higher, in the large cell": 0.08, "nearest atoms": {"Si": 1, "Ru": 1}, "shortest distance, Å": 1.7}, {"eV higher, in the large cell": 0.09, "nearest atoms": {"Si": 1, "Ru": 2}, "shortest distance, Å": 1.7}]}}], "where it sits": {"about": "Each place's energy over the lowest one's, in eV, with any host atom that it replaces returned to the crystal. Vibrations are left out, and this doesn't say how much dissolves. The energies depend on the host's chemical potentials, and are given at the two outer bounds, where one of its own point defects costs nothing. A compound that forms a second phase first can stop an eV or more short of either. A functional is left out if those defects lack it, or if in it they would form by themselves. A place that is lowest at both bounds is lowest at any composition, and otherwise these don't settle it.", "at the bound that is rich in Ru": {"between the sites": {"r²SCAN": 0.0, "PBEsol": 0.0, "RPBE": 0.0}, "on the Si site": {"r²SCAN": 0.6, "PBEsol": 0.56, "RPBE": 0.48}, "bound to a vacancy on the Ru site 4c (number 1)": {"r²SCAN": 0.59, "PBEsol": 0.58, "RPBE": 0.42}, "bound to a vacancy on the Ru site 4c (number 2)": {"r²SCAN": 0.78, "PBEsol": 0.78, "RPBE": 0.56}}, "at the bound that is rich in Si": {"between the sites": {"r²SCAN": 0.1, "PBEsol": 0.09, "RPBE": 0.23}, "on the Si site": {"r²SCAN": 2.09, "PBEsol": 2.01, "RPBE": 2.02}, "bound to a vacancy on the Ru site 4c (number 1)": {"r²SCAN": 0.0, "PBEsol": 0.0, "RPBE": 0.0}, "bound to a vacancy on the Ru site 4c (number 2)": {"r²SCAN": 0.19, "PBEsol": 0.2, "RPBE": 0.14}}, "halfway between those": {"between the sites": {"r²SCAN": 0.0, "PBEsol": 0.0, "RPBE": 0.0}, "on the Si site": {"r²SCAN": 1.29, "PBEsol": 1.24, "RPBE": 1.13}, "bound to a vacancy on the Ru site 4c (number 1)": {"r²SCAN": 0.24, "PBEsol": 0.24, "RPBE": 0.09}, "bound to a vacancy on the Ru site 4c (number 2)": {"r²SCAN": 0.44, "PBEsol": 0.45, "RPBE": 0.24}}}, "series": ["The resistivity of O between the sites in conductors for wiring", "The resistivity of foreign atoms between the sites of Ru2Si", "The resistivity of O in place of an atom in conductors for wiring", "The resistivity of foreign atoms on the Si site of Ru2Si", "The resistivity of foreign atoms on the Ru site 4c (number 1) of Ru2Si", "The resistivity of foreign atoms on the Ru site 4c (number 2) of Ru2Si"], "structures, in r²SCAN": {"crystal": {"primitive vectors, Å": [[0.0, -4.0064, 0.0], [-5.2671, 0.0, 0.0], [0.0, 0.0, -7.3918]], "atoms, Å": ["Si -1.0578 -3.0048 -4.4179", "Si -4.2093 -1.0016 -2.9739", "Si -3.6914 -3.0048 -6.6698", "Si -1.5757 -1.0016 -0.722", "Ru -5.1935 -1.0016 -5.2637", "Ru -0.0736 -3.0048 -2.128", "Ru -2.56 -1.0016 -5.8239", "Ru -2.7072 -3.0048 -1.5679", "Ru -3.512 -3.0048 -4.1815", "Ru -1.7552 -1.0016 -3.2103", "Ru -0.8784 -3.0048 -6.9062", "Ru -4.3887 -1.0016 -0.4856"], "supercell, in primitive vectors": [[0, 0, 2], [2, 2, 1], [-2, 2, -1]]}, "O between the sites": {"place in the crystal, Å": [0.109, -1.002, -2.282], "nearest atoms, from there": ["O 0 0 0", "Si 1.249 0 -1.13", "Ru 0.797 0 1.913", "Ru -1.872 0 -0.937", "Ru -0.192 -2.131 0.164", "Ru -0.192 2.131 0.164", "Si -1.903 0 1.724", "Ru -0.062 0 -3.08", "Si -1.149 -2.014 -2.187", "Si -1.149 2.014 -2.187", "Ru 2.444 -2.021 0.721", "Ru 2.444 2.021 0.721", "Ru 1.665 -2.094 -1.937", "Ru 1.665 2.094 -1.937", "Ru -2.82 -2.012 0.707", "Ru -2.82 2.012 0.707", "Ru -1 -1.996 2.78", "Ru -1 1.996 2.78", "Ru 3.52 0 -0.894", "Si 3.51 0 1.595", "Si 1.476 -2.003 3.018", "Si 1.476 2.003 3.018", "Si 0.968 -4.057 -0.683", "Si 0.968 4.057 -0.683", "Ru 2.615 0 -3.541", "Si -4.349 0 -0.69", "Ru -0.027 0 4.434"]}, "O on the Si site": {"place in the crystal, Å": [-1.058, -3.005, -4.418], "nearest atoms, from there": ["O -0.292 0 0.539", "Ru -0.663 -1.935 1.154", "Ru -0.663 1.935 1.154", "Ru -2.358 0 0.236", "Ru 0.132 0 -2.395", "Ru 0.97 0 2.272", "Ru 1.135 -2.047 -0.871", "Ru 1.135 2.047 -0.871", "Ru 2.875 0 0.23", "Ru -1.488 -2.049 -1.441", "Ru -1.488 2.049 -1.441", "Si 2.117 -1.992 1.409", "Si 2.117 1.992 1.409", "Ru -1.662 0 2.901", "Si 2.556 0 -2.193", "Si -2.624 0 -2.221", "Si -0.005 -3.996 0.003", "Si -0.005 3.996 0.003", "Si -3.147 -1.994 1.453", "Si -3.147 1.994 1.453", "Si -0.518 -2.011 3.696", "Si -0.518 2.011 3.696", "Si -0.494 -1.989 -3.716", "Si -0.494 1.989 -3.716", "Ru 1.94 -2.001 -3.467", "Ru 1.94 2.001 -3.467"]}, "O bound to a vacancy on the Ru site 4c (number 1)": {"place in the crystal, Å": [-5.194, -1.002, -5.264], "nearest atoms, from there": ["O 0.852 0 0.61", "Si -1.226 1.981 0.816", "Si -1.226 -1.981 0.816", "Si 1.003 0 2.37", "Ru -2.566 0 -0.507", "Ru 2.596 0 -0.509", "Ru -0.951 2.027 -1.64", "Ru -0.951 -2.027 -1.64", "Ru 0.829 0 -2.661", "Ru -1.883 0 2.062", "Ru 1.747 -1.998 1.048", "Ru 1.747 1.998 1.048", "Si 1.504 -2.03 -1.474", "Si 1.504 2.03 -1.474", "Si -1.616 0 -2.809", "Ru -0.144 1.985 3.077", "Ru -0.144 -1.985 3.077", "Ru -0.007 -3.974 -0.003", "Ru -0.007 3.974 -0.003", "Ru 3.475 0 2.093", "Ru -3.637 2.012 1.081", "Ru -3.637 -2.012 1.081", "Si -3.733 1.998 -1.409", "Si -3.733 -1.998 -1.409", "Si 3.574 0 -2.844", "Si 0.982 -3.999 2.271", "Si 0.982 3.999 2.271"]}, "O bound to a vacancy on the Ru site 4c (number 2)": {"place of the site that lost its atom, Å": [-3.512, -3.005, -4.181], "nearest atoms, from there": ["O 1.028 -0.474 -0.102", "Si -0.576 1.964 1.214", "Si -0.694 -2.038 1.237", "Si -0.157 0.053 -2.501", "Ru -1.79 0 1.889", "Si 2.65 0.033 -0.273", "Ru 0.958 -1.921 -1.626", "Ru -1.65 1.899 -1.024", "Ru 0.798 0.018 2.631", "Ru -1.684 -1.934 -1.043", "Ru 0.971 2.044 -1.637", "Ru 1.769 -2.033 1.035", "Ru 1.84 2.026 1.004", "Si -2.98 -0.005 -0.295", "Ru -2.608 -0.003 -2.75", "Ru 2.641 0.018 -2.76", "Ru -0.014 3.995 0.005", "Ru -0.027 -4.003 -0.015", "Ru 3.431 -0.015 2.066", "Ru -3.552 -2.011 0.974", "Ru -3.557 2.008 0.974", "Ru -0.848 -1.997 -3.669", "Ru 3.598 -2.021 -1.084", "Ru -0.881 1.993 3.676", "Ru -0.873 -1.998 3.684", "Ru 3.603 2.055 -1.099", "Ru -0.877 2.019 -3.699"]}}, "run_times": ["r²SCAN relaxation of the perfect crystal in our DFT code (12 atoms): 53 s on 8 vCPUs (AMD EPYC).", "r²SCAN relaxations from several starts, without symmetry, in our DFT code, 6 runs (72 to 73 atoms): 424 to 12,482 s each on 16 vCPUs (AMD EPYC, AMD EPYC 9755, Intel Xeon).", "r²SCAN search for lower electronic states in our DFT code, 4 runs (72 to 73 atoms): 627 to 3,416 s each on 16 vCPUs (AMD EPYC, AMD EPYC 9755, Intel Xeon, Intel Xeon 6975P-C).", "PBEsol stresses of the perfect crystal, for its volume, in our DFT code (12 atoms): 91 s on 8 vCPUs (AMD EPYC).", "PBEsol search for lower electronic states in our DFT code, 4 runs (72 to 73 atoms): 269 to 1,233 s each on 16 vCPUs (AMD EPYC, AMD EPYC 9755, Intel Xeon 6975P-C).", "RPBE stresses of the perfect crystal, for its volume, in our DFT code (12 atoms): 91 s on 8 vCPUs (AMD EPYC).", "RPBE search for lower electronic states in our DFT code, 4 runs (72 to 73 atoms): 415 to 1,175 s each on 16 vCPUs (AMD EPYC, AMD EPYC 9755, Intel Xeon, Intel Xeon 6975P-C).", "r²SCAN relaxation in our DFT code, 4 runs (192 to 193 atoms): 557 to 1,854 s each on 16 vCPUs (AMD EPYC, AMD EPYC 9755, Intel Xeon, Intel Xeon 6975P-C).", "r²SCAN residual resistivity in our DFT code, 10 runs (72 to 193 atoms): 179 to 1,124 s each on 16 vCPUs (AMD EPYC, AMD EPYC 9755, Intel Xeon).", "PBEsol residual resistivity in our DFT code, 4 runs (192 to 193 atoms): 387 to 806 s each on 16 vCPUs (AMD EPYC, AMD EPYC 9755, Intel Xeon, Intel Xeon 6975P-C).", "RPBE residual resistivity in our DFT code, 4 runs (192 to 193 atoms): 338 to 543 s each on 16 vCPUs (AMD EPYC, Intel Xeon 6975P-C).", "LAK stresses of the perfect crystal, for its volume, in our DFT code (12 atoms): 105 s on 8 vCPUs (AMD EPYC).", "LAK residual resistivity in our DFT code, in which at least one calculation stopped for want of memory, 2 runs: 655 to 792 s each on 16 vCPUs (AMD EPYC 9755, Intel Xeon).", "LAK residual resistivity in our DFT code, 2 runs (192 to 193 atoms): 42 to 45 s each on one H100.", "r²SCAN single point on the perfect supercell in our DFT code, 2 runs (72 to 192 atoms): 28 to 75 s each on 16 vCPUs (AMD EPYC).", "PBEsol single point on the perfect supercell in our DFT code (192 atoms): 55 s on 16 vCPUs (AMD EPYC).", "RPBE single point on the perfect supercell in our DFT code (192 atoms): 49 s on 16 vCPUs (AMD EPYC).", "r²SCAN stresses of the perfect crystal, for its volume, in our DFT code (12 atoms): 103 s on 8 vCPUs (AMD EPYC).", "r²SCAN relaxation in our DFT code, in which at least one calculation stopped for want of memory, 6 runs: 293 to 2,314 s each on 16 vCPUs (AMD EPYC 9R45, Intel Xeon, Intel Xeon 6975P-C, Intel Xeon Platinum 8488C).", "r²SCAN relaxation in our DFT code, 6 runs (192 atoms): 28 to 58 s each on one H100.", "LAK residual resistivity in our DFT code, 2 runs (192 atoms): 872 to 1,180 s each on 16 vCPUs (AMD EPYC 9755, Intel Xeon 6975P-C).", "r²SCAN residual resistivity in our DFT code, in which at least one calculation stopped for want of memory: 368 s on 16 vCPUs (AMD EPYC).", "r²SCAN residual resistivity in our DFT code (192 atoms): 30 s on one H100."]}